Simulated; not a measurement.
{"formula": "Ca5TiN4F2", "space_group": "Amm2", "property": "dielectric response", "method": {"name": "r²SCAN perturbation theory, at 0 K", "program": "dft", "known_error": "In our tests against measurements, in r²SCAN, electronic permittivities under 5, in transition metals' compounds, were typically 10% off (4 crystals), and static ones under 20 were 4% off (85, mostly measured at room temperature)."}, "notes": ["The indices and the reflectance, at normal incidence, hold well below the gap and above the vibrations, and the polarisability is by Clausius and Mossotti's relation. A single permittivity is a mean over directions, and the single index and the reflectance follow from the mean electronic permittivity. The principal indices are listed lowest first, and the birefringence is their spread.", "Tensors have x along a and y in the plane of a and b, and a Born tensor is that of the atom at its site's listed position, with a row for each direction of the field. An element's sites are numbered in the structure's order.", "The listed frequencies are harmonic, at Γ and transverse, with each degenerate set given once. Stability away from Γ wasn't calculated.", "The static permittivity is for a cell that keeps its shape, so it leaves out any part from a piezoelectric strain.", "The remaining notes are on the crystal's structure and ground state.", "The gap in r²SCAN is typically 20 to 30% too narrow, by our tests."], "structure": {"cell": {"a": 6.901, "b": 9.492, "c": 5.704}, "sites": [["Ca", "2a", 0, 0, 0], ["Ca", "8f", 0.2797, 0.1834, 0.4859], ["Ti", "2b", 0.5, 0, 0.0089], ["N", "4c", 0.2716, 0, 0.2116], ["N", "4e", 0.5, 0.1626, 0.8038], ["F", "4d", 0, 0.1962, 0.7547]], "relaxed_in": "r²SCAN", "starting_structure": "a calculated one from the Alexandria database"}, "values": {"static_permittivity": 11.7, "electronic_permittivity": 4.55, "ionic_permittivity": 7.14, "refractive_index": 2.13, "principal_refractive_indices": [2.086, 2.147, 2.168], "birefringence": 0.081, "reflectance_below_the_gap": 0.131, "electronic_polarisability_Å3_per_formula_unit": 24.2, "static_permittivity_tensor": [[11.1, 0, 0], [0, 12.4, 0], [0, 0, 11.6]], "electronic_permittivity_tensor": [[4.35, 0, 0], [0, 4.7, 0], [0, 0, 4.61]], "born_charges_e": [{"site": "Ca1", "mean": 2.27, "tensor": [[3.46, 0, 0], [0, 1.82, 0], [0, 0, 1.55]]}, {"site": "Ca2", "mean": 2.23, "tensor": [[1.96, 0.07, 0.06], [0.19, 2.3, 0.01], [0.29, 0.31, 2.45]]}, {"site": "Ti", "mean": 2.9, "tensor": [[2.36, 0, 0], [0, 3.25, 0], [0, 0, 3.1]]}, {"site": "N1", "mean": -2.85, "tensor": [[-3.42, 0, 0.38], [0, -2.4, 0], [0.7, 0, -2.73]]}, {"site": "N2", "mean": -2.79, "tensor": [[-1.6, 0, 0], [0, -3.58, 0.79], [0, 0.99, -3.17]]}, {"site": "F", "mean": -1.42, "tensor": [[-1.8, 0, 0], [0, -1.15, 0.22], [0, 0.09, -1.31]]}], "infrared_active_frequencies_cm-1": [139, 153, 169, 176, 209, 214, 217, 234, 238, 243, 262, 279, 280, 290, 298, 307, 307, 397, 433, 443, 444, 470, 522, 567, 569, 588, 692], "permittivity_that_each_adds": [0.0, 0.52, 0.36, 0.0, 0.0, 0.36, 0.07, 0.79, 0.19, 0.0, 0.01, 1.22, 0.9, 0.02, 0.34, 0.02, 0.0, 0.03, 0.06, 0.32, 0.1, 0.22, 0.56, 0.42, 0.41, 0.21, 0.01], "other_optical_frequencies_cm-1": [119, 173, 208, 250, 331, 391], "highest_polar_longitudinal_frequency_cm-1": 706}, "ground_state": {"method": "r²SCAN", "program": "dft", "energy_above_hull_meV_per_atom": 106, "magnetic_order": "none"}, "notes_on_the_results": {"notes": ["Of the 7.14 that the ions add to the mean permittivity, 1.22 comes from the vibration at 279 cm⁻¹ (kinetic energy 45% Ca, 21% N, 20% F and 14% Ti), 0.90 from that at 280 cm⁻¹ (40% Ti, 39% Ca and 15% N) and 0.79 from that at 234 cm⁻¹ (78% F and 19% Ca). The lowest vibration that adds 0.1 or more is at 153 cm⁻¹ (85% F and 12% Ca), and adds 0.52. The polar vibrations' mean frequency, weighted by what each adds and taken over inverse squares, is 264 cm⁻¹.", "The lowest optical vibration's kinetic energy is 90% Ca, and the highest one's 99% N."]}, "run_times": {"this_property": ["r²SCAN DFPT Γ-point phonons, permittivity and Born charges with their ground state (12 atoms, 96 k-points, further k-points of its own for the field's response): 41 s on 16 vCPUs (Intel Xeon)."]}}